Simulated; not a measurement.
{"material": "amorphous As₃₀Sb₂₀Se₂₆.₅Te₂₃.₅", "family": "chalcogenide glasses", "design": {"Ge": 0, "As": 30, "Sb": 20, "Si": 0, "Ga": 0, "chalcogens": {"Se": 53, "Te": 47}}, "nominal_atomic_percent": {"As": 30, "Sb": 20, "Se": 26.5, "Te": 23.5}, "method": "One small cell of this glass, which a learned potential quenched from the melt. r²SCAN-D3 in the DFT code relaxed the atoms without spin, in a cell whose volume the potential had set, and HSE06 was run on the result. A gap lies between a cell's highest filled and lowest empty levels at Γ. The gap without tail states leaves about four orbitals per hundred atoms out of each band. The formation energy is from the elements' crystals, with no correction. The quench is many orders of magnitude faster than any real melt's, and the glass has no hydrogen or pores, so a deposited film may be denser or lighter. This composition may crystallise or unmix when it is really melted. In tests r²SCAN-D3 lowered the potential's resting cells by 20 to 75 meV/atom, so the potential's structures are approximate. No glass with Sb and without Ge was compared with measurements. In such selenides this potential has given Sb four Se at 2.72 Å, where measured Ge–Ga–Sb–Se glasses have three at 2.58 Å, so this network may be its artefact.", "check_against_measurements": "None of these values has been checked against measurements.", "atoms_in_the_cell": {"As": 24, "Sb": 16, "Se": 21, "Te": 18}, "shows_crystalline_order": false, "formation_energy_ev_per_atom": -0.01, "r2scan_gap_ev": 0.453, "r2scan_gap_without_tail_states_ev": 1.31, "hse06_gap_ev": 0.645, "hse06_gap_without_tail_states_ev": 1.648, "relaxation": {"converged": true, "steps": 22, "energy_change_ev": -2.073, "largest_force_left_ev_per_angstrom": 0.043}, "structure_from_the_learned_potential": {"cubic_cell_side_angstrom": 13.524, "positions_angstrom": {"As": [[13.072, 7.615, 12.934], [1.426, 10.736, 7.716], [10.118, 3.135, 11.843], [12.288, 1.536, 9.751], [10.136, 10.361, 7.337], [0.696, 6.214, 10.098], [1.593, 8.149, 8.555], [13.264, 11.457, 9.397], [3.92, 8.073, 9.365], [3.584, 12.023, 1.174], [1.045, 12.117, 3.066], [6.923, 7.474, 10.95], [11.801, 12.218, 7.504], [12.937, 5.093, 4.429], [12.644, 8.633, 2.913], [2.501, 11.721, 12.511], [10.545, 5.439, 4.861], [4.948, 12.005, 12.666], [12.833, 2.879, 3.304], [10.858, 6.66, 7.027], [11.002, 2.312, 1.689], [2.221, 4.286, 9.759], [6.862, 1.471, 8.509], [7.443, 9.877, 0.889]], "Sb": [[3.644, 9.443, 1.88], [2.686, 5.753, 1.952], [9.928, 3.1, 6.11], [6.284, 4.486, 5.268], [4.841, 3.198, 0.23], [3.767, 7.555, 5.229], [9.232, 4.319, 1.998], [2.143, 2.002, 2.703], [1.038, 3.481, 7.462], [3.338, 1.221, 9.753], [10.573, 11.642, 3.011], [10.569, 10.229, 12.373], [8.795, 13.28, 11.94], [8.211, 7.206, 7.266], [5.022, 12.622, 6.621], [4.456, 5.474, 8.845]], "Se": [[1.736, 7.134, 12.07], [4.799, 1.645, 2.28], [10.46, 0.304, 8.724], [7.625, 4.651, 7.567], [12.093, 3.171, 13.254], [2.224, 3.788, 0.285], [1.651, 6.775, 6.602], [7.169, 12.628, 8.1], [2.728, 4.245, 4.066], [4.907, 1.714, 7.031], [2.492, 9.609, 4.285], [0.621, 0.989, 8.278], [11.292, 12.732, 12.541], [11.555, 8.792, 6.152], [5.663, 5.452, 11.15], [8.24, 3.064, 13.396], [10.348, 9.1, 2.409], [5.826, 1.347, 10.7], [0.108, 0.119, 1.521], [8.54, 10.918, 10.902], [12.775, 11.257, 4.463]], "Te": [[7.58, 6.914, 4.516], [0.169, 9.793, 0.743], [11.97, 3.925, 8.565], [5.446, 9.35, 12.634], [6.112, 10.0, 3.147], [10.257, 5.669, 10.957], [7.777, 12.549, 1.022], [5.561, 5.569, 1.588], [3.507, 11.829, 8.966], [8.859, 11.473, 5.268], [11.874, 1.283, 5.099], [12.835, 6.136, 1.882], [2.108, 0.181, 4.93], [5.158, 9.011, 7.246], [1.888, 0.713, 12.169], [7.965, 2.556, 3.926], [12.073, 9.226, 10.166], [8.775, 7.1, 12.806]]}}, "structure_relaxed_by_dft": {"cubic_cell_side_angstrom": 13.524, "positions_angstrom": {"As": [[13.079, 7.418, 12.775], [1.221, 10.676, 7.829], [10.0, 3.178, 11.94], [12.066, 1.292, 9.727], [9.936, 10.213, 7.268], [0.691, 5.869, 9.948], [1.507, 8.189, 8.528], [13.058, 11.449, 9.458], [3.779, 8.155, 9.432], [3.422, 12.167, 1.24], [0.997, 12.137, 3.131], [6.719, 7.489, 11.046], [11.634, 12.027, 7.474], [13.058, 4.885, 4.704], [12.844, 8.347, 2.793], [2.362, 12.206, 12.526], [10.693, 5.283, 5.108], [4.799, 12.592, 12.786], [12.956, 2.864, 3.264], [11.025, 6.55, 7.232], [10.963, 2.472, 1.848], [2.197, 4.269, 8.965], [6.741, 1.239, 8.43], [7.503, 10.195, 0.228]], "Sb": [[3.811, 9.5, 1.489], [2.753, 5.773, 2.721], [9.825, 3.014, 6.266], [6.353, 4.873, 5.088], [4.951, 3.402, 0.554], [3.839, 7.815, 5.217], [9.504, 4.722, 2.124], [2.422, 1.914, 2.844], [0.355, 2.949, 6.611], [3.04, 1.471, 9.649], [10.787, 11.361, 3.078], [10.729, 10.157, 12.457], [9.054, 13.199, 11.578], [8.392, 7.067, 7.652], [4.772, 12.318, 6.688], [4.494, 5.571, 8.915]], "Se": [[1.701, 6.658, 11.956], [5.005, 1.605, 2.379], [10.212, 0.136, 8.617], [7.707, 4.558, 7.591], [12.008, 3.054, 13.291], [2.402, 4.12, 0.734], [1.577, 7.226, 6.352], [6.868, 12.35, 8.319], [2.879, 3.912, 4.524], [4.979, 1.453, 6.776], [3.065, 9.944, 4.103], [0.338, 0.576, 8.336], [11.475, 12.684, 12.37], [11.638, 8.734, 6.362], [5.476, 5.435, 11.304], [8.309, 3.42, 0.056], [10.494, 8.784, 2.571], [5.537, 1.604, 10.51], [13.306, 13.487, 1.748], [8.778, 10.731, 10.799], [12.889, 10.985, 4.548]], "Te": [[7.707, 7.31, 4.873], [0.234, 9.603, 0.567], [11.887, 3.707, 8.569], [5.323, 10.054, 12.186], [6.33, 10.044, 2.595], [10.407, 5.641, 10.932], [7.862, 12.73, 0.642], [5.583, 5.781, 2.102], [3.232, 11.797, 9.091], [8.918, 11.508, 5.19], [11.974, 1.297, 5.091], [12.795, 5.983, 1.579], [2.137, 0.184, 5.12], [5.206, 9.013, 7.426], [1.877, 1.258, 12.235], [8.044, 2.899, 3.814], [12.256, 9.042, 10.322], [8.73, 7.162, 12.575]]}}, "run_times": ["a learned potential's quench at 0.5 K/ps in LAMMPS, 4 melts to a run, 4 runs (400 atoms): 5,860 to 7,628 s each on 4 vCPUs (AMD EPYC).", "a learned potential's quench of 6 small cells in LAMMPS (80 atoms): 245 s on 4 vCPUs (AMD EPYC).", "r²SCAN-D3 relaxation, 6 runs (79 to 81 atoms): 194 to 709 s each on 16 vCPUs (AMD EPYC, Intel Xeon).", "r²SCAN-D3 single point, 6 runs (79 to 81 atoms): 14 to 29 s each on 16 vCPUs (AMD EPYC, Intel Xeon).", "HSE06 single point, 6 runs (79 to 81 atoms): 28 to 95 s each on 16 vCPUs (AMD EPYC, Intel Xeon)."]}